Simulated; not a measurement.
{"material": "Ge₀.₉₆₈₇₅Sn₀.₀₃₁₂₅/ZnSe on Ge(110)", "family": "junctions between semiconductors of different families", "design": {"substrate": "Ge", "face": "110", "first": "Ge0.96875Sn0.03125", "second": "ZnSe"}, "junction": "Ge₀.₉₆₈₇₅Sn₀.₀₃₁₂₅/ZnSe on Ge(110)", "substrate": "Ge", "face": "110", "method": "VASP. Each layer is strained to the substrate's lattice and relaxed in r²SCAN+rVV10. Its band edges are HSE06's, plus the shift that spin–orbit coupling gives the valence edge in r²SCAN. A superlattice of the two, relaxed in r²SCAN, lines them up. An alloy's conduction edge is the centre of its lowest unfolded valley. Its valence edge comes from the centre of its cell's three top levels, split again by the standard three-band formula, with its parents' calculated splitting under this strain and the cell's own strength of spin–orbit coupling.", "check_against_measurements": {"summary": "Against 14 measured junctions between families, the barrier for holes missed by 0.38 eV on average and by up to 0.75. Ten have germanium or its tin alloy as one side, six of them from one laboratory, and all ten steps came out too large in size. Only two join a III–V to a II–VI, and both came out about 0.2 eV too small. The other two, with silicon and copper chloride, came out 0.6 eV too small, and silicon-rich layers were left out of these rules after that was seen. Ten were measured on (001), where the offset depends on the interface's make-up, and all were calculated on (110). Barriers for electrons missed by 0.34 on average, their changes were no better than predicting none, and the gaps weren't scored.", "properties": {"barrier for holes": {"bar": "missed, with values 0.38 eV off on average against a bar of 0.34, though its error in a change is 0.17 where predicting no change has 0.49", "least_change_taken_as_resolved": "0.65 eV"}}, "failed": {"barrier for electrons": "an error in a change of 0.34 eV, against a bar of 0.17 and 0.33 for predicting no change"}}, "limits": "The atoms are at rest and the interfaces abrupt. Each layer is taken as coherent and uniform, whether or not it could be grown so. This method's gaps are mostly too small, by up to about 0.3 eV in cubic III–V compounds, 0.5 in cubic II–VI ones and 0.9 in ZnO, so it can close a narrow gap that is really open. Real interfaces between families mix and dope each other, which is left out. Against the centre of the top levels in cells of 256 atoms, in r²SCAN without spin–orbit coupling, an alloy's valence edge was mostly within 0.04 eV, but up to 0.12 too low in alloys of very unlike anions, whose highest, partly localised level lay up to 0.18 above it. The small cell also mixes the valleys, so the conduction edge can lie 0.3 eV above the cell's lowest level, and is then uncertain by about 0.1.", "definition": "A barrier is the step in energy that a carrier meets in passing from the first layer into the second, as the mean of the superlattice's two interfaces. For electrons it is the second layer's conduction edge less the first's, and for holes the first layer's valence edge less the second's.", "barriers_eV": {"HSE06": {"electrons": 0.11, "holes": 1.655}, "HSE06 with spin–orbit coupling": {"electrons": 0.11, "holes": 1.63}}, "alignment_as_calculated": "of type I, with both carriers in the first layer, though its smaller barrier is near enough to zero for the method's error to change the type", "first_layer": {"material": "Ge0.96875Sn0.03125", "cell": "one special quasirandom structure of 32 atoms", "unstrained_a_by_Vegards_law_A": 5.678, "mean_strain_in_plane_percent": -0.49, "strain_along_growth_axis_percent": 0.32, "mean_tensile_stress_in_plane_GPa": -0.9, "mean_bond_lengths_A": {"Ge–Ge": 2.446, "Ge–Sn": 2.568}, "band_gap_eV": {"HSE06": 0.677, "HSE06 with spin–orbit coupling": 0.579}, "HSE06_valleys_above_conduction_edge_eV": {"L": [0.09, 0.09, 0.0, 0.0], "Γ": [0.05], "Δ": [0.32, 0.32, 0.27], "X": [0.48, 0.48, 0.4]}, "splitting_of_top_two_valence_bands_from_its_parents_under_this_strain_eV": 0.041, "small_cells_own_highest_level_above_the_valence_edge_eV": -0.001, "structure_before_relaxing": {"cell_A": [[7.99, 0.0, 0.0], [0.0, 11.3, 0.0], [0.0, 0.0, 8.054]], "symbols": ["Ge", "Ge", "Ge", "Ge", "Ge", "Ge", "Ge", "Ge", "Ge", "Ge", "Ge", "Ge", "Ge", "Ge", "Ge", "Ge", "Ge", "Ge", "Ge", "Ge", "Ge", "Ge", "Ge", "Ge", "Ge", "Ge", "Ge", "Ge", "Ge", "Sn", "Ge", "Ge"], "positions_A": [[0.0, 0.0, 1.007], [0.0, 1.412, 3.02], [1.998, 2.825, 3.02], [1.998, 4.238, 1.007], [0.0, 0.0, 5.034], [0.0, 1.412, 7.047], [1.998, 2.825, 7.047], [1.998, 4.238, 5.034], [0.0, 5.65, 1.007], [0.0, 7.062, 3.02], [1.998, 8.475, 3.02], [1.998, 9.888, 1.007], [0.0, 5.65, 5.034], [0.0, 7.062, 7.047], [1.998, 8.475, 7.047], [1.998, 9.888, 5.034], [3.995, 0.0, 1.007], [3.995, 1.412, 3.02], [5.993, 2.825, 3.02], [5.993, 4.238, 1.007], [3.995, 0.0, 5.034], [3.995, 1.412, 7.047], [5.993, 2.825, 7.047], [5.993, 4.238, 5.034], [3.995, 5.65, 1.007], [3.995, 7.062, 3.02], [5.993, 8.475, 3.02], [5.993, 9.888, 1.007], [3.995, 5.65, 5.034], [3.995, 7.062, 7.047], [5.993, 8.475, 7.047], [5.993, 9.888, 5.034]]}, "structure_after_relaxing": {"cell_A": [[7.99, 0.0, 0.0], [0.0, 11.3, 0.0], [0.0, 0.0, 8.055]], "symbols": ["Ge", "Ge", "Ge", "Ge", "Ge", "Ge", "Ge", "Ge", "Ge", "Ge", "Ge", "Ge", "Ge", "Ge", "Ge", "Ge", "Ge", "Ge", "Ge", "Ge", "Ge", "Ge", "Ge", "Ge", "Ge", "Ge", "Ge", "Ge", "Ge", "Sn", "Ge", "Ge"], "positions_A": [[0.0, 0.027, 1.023], [-0.0, 1.409, 3.021], [1.981, 2.804, 3.021], [1.981, 4.211, 1.023], [-0.0, 0.027, 5.018], [0.0, 1.411, 7.048], [1.998, 2.827, 7.048], [1.981, 4.211, 5.018], [-0.0, 5.656, 1.007], [0.0, 7.059, 3.021], [1.996, 8.475, 3.021], [1.982, 9.908, 1.022], [-0.0, 5.656, 5.034], [-0.0, 7.069, 7.048], [1.914, 8.555, 7.048], [1.982, 9.908, 5.019], [3.995, 0.004, 1.007], [3.995, 1.409, 3.021], [6.01, 2.804, 3.021], [6.009, 4.211, 1.023], [3.995, 0.004, 5.034], [3.995, 1.41, 7.048], [5.993, 2.827, 7.048], [6.009, 4.211, 5.018], [3.995, 5.575, 1.093], [3.995, 7.052, 3.021], [5.994, 8.475, 3.021], [6.009, 9.908, 1.022], [3.995, 5.575, 4.948], [3.995, 7.057, 7.048], [6.077, 8.555, 7.048], [6.009, 9.908, 5.019]]}}, "second_layer": {"material": "ZnSe", "cell": "four atoms", "unstrained_a_by_Vegards_law_A": 5.647, "mean_strain_in_plane_percent": 0.05, "strain_along_growth_axis_percent": -0.03, "mean_tensile_stress_in_plane_GPa": 0.1, "mean_bond_lengths_A": {"Zn–Se": 2.446}, "band_gap_eV": {"HSE06": 2.442, "HSE06 with spin–orbit coupling": 2.319}, "HSE06_valleys_above_conduction_edge_eV": {"Γ": [0.0], "L": [1.22, 1.22, 1.22, 1.22], "X": [1.38, 1.38, 1.39], "Δ": [1.51, 1.51, 1.51]}, "r2SCAN_splitting_of_top_two_valence_bands_eV": 0.002, "structure_before_relaxing": {"cell_A": [[3.995, 0.0, 0.0], [0.0, 5.65, 0.0], [0.0, 0.0, 3.992]], "symbols": ["Zn", "Se", "Zn", "Se"], "positions_A": [[0.0, 0.0, 0.998], [0.0, 1.412, 2.994], [1.998, 2.825, 2.994], [1.998, 4.238, 0.998]]}, "structure_after_relaxing": {"cell_A": [[3.995, 0.0, 0.0], [0.0, 5.65, 0.0], [0.0, 0.0, 3.992]], "symbols": ["Zn", "Se", "Zn", "Se"], "positions_A": [[0.0, 0.0, 0.998], [0.0, 1.412, 2.994], [1.998, 2.825, 2.994], [1.998, 4.238, 0.998]]}}, "superlattice_before_relaxing": {"cell_A": [[7.99, 0.0, 0.0], [0.0, 11.3, 0.0], [0.0, 0.0, 32.078]], "symbols": ["Ge", "Ge", "Ge", "Ge", "Ge", "Ge", "Ge", "Ge", "Ge", "Ge", "Ge", "Ge", "Ge", "Ge", "Ge", "Ge", "Ge", "Ge", "Ge", "Ge", "Ge", "Ge", "Ge", "Ge", "Ge", "Ge", "Ge", "Ge", "Ge", "Sn", "Ge", "Ge", "Ge", "Ge", "Ge", "Ge", "Ge", "Ge", "Ge", "Ge", "Ge", "Ge", "Ge", "Ge", "Ge", "Ge", "Ge", "Ge", "Ge", "Ge", "Ge", "Ge", "Ge", "Ge", "Ge", "Ge", "Ge", "Ge", "Ge", "Ge", "Ge", "Sn", "Ge", "Ge", "Zn", "Se", "Zn", "Se", "Zn", "Se", "Zn", "Se", "Zn", "Se", "Zn", "Se", "Zn", "Se", "Zn", "Se", "Zn", "Se", "Zn", "Se", "Zn", "Se", "Zn", "Se", "Zn", "Se", "Zn", "Se", "Zn", "Se", "Zn", "Se", "Zn", "Se", "Zn", "Se", "Zn", "Se", "Zn", "Se", "Zn", "Se", "Zn", "Se", "Zn", "Se", "Zn", "Se", "Zn", "Se", "Zn", "Se", "Zn", "Se", "Zn", "Se", "Zn", "Se", "Zn", "Se", "Zn", "Se", "Zn", "Se"], "positions_A": [[0.0, 0.027, 1.023], [0.0, 1.409, 3.021], [1.981, 2.804, 3.021], [1.981, 4.211, 1.023], [0.0, 0.027, 5.018], [0.0, 1.411, 7.048], [1.998, 2.827, 7.048], [1.981, 4.211, 5.018], [0.0, 5.656, 1.007], [0.0, 7.059, 3.021], [1.996, 8.475, 3.021], [1.982, 9.908, 1.022], [0.0, 5.656, 5.034], [0.0, 7.069, 7.048], [1.914, 8.555, 7.048], [1.982, 9.908, 5.019], [3.995, 0.004, 1.007], [3.995, 1.409, 3.021], [6.01, 2.804, 3.021], [6.009, 4.211, 1.023], [3.995, 0.004, 5.034], [3.995, 1.41, 7.048], [5.993, 2.827, 7.048], [6.009, 4.211, 5.018], [3.995, 5.575, 1.093], [3.995, 7.052, 3.021], [5.994, 8.475, 3.021], [6.009, 9.908, 1.022], [3.995, 5.575, 4.948], [3.995, 7.057, 7.048], [6.077, 8.555, 7.048], [6.009, 9.908, 5.019], [0.0, 0.027, 9.078], [0.0, 1.409, 11.076], [1.981, 2.804, 11.076], [1.981, 4.211, 9.078], [0.0, 0.027, 13.074], [0.0, 1.411, 15.104], [1.998, 2.827, 15.104], [1.981, 4.211, 13.074], [0.0, 5.656, 9.063], [0.0, 7.059, 11.076], [1.996, 8.475, 11.076], [1.982, 9.908, 9.078], [0.0, 5.656, 13.089], [0.0, 7.069, 15.104], [1.914, 8.555, 15.104], [1.982, 9.908, 13.074], [3.995, 0.004, 9.062], [3.995, 1.409, 11.076], [6.01, 2.804, 11.076], [6.009, 4.211, 9.078], [3.995, 0.004, 13.09], [3.995, 1.41, 15.104], [5.993, 2.827, 15.104], [6.009, 4.211, 13.074], [3.995, 5.575, 9.149], [3.995, 7.052, 11.076], [5.994, 8.475, 11.076], [6.009, 9.908, 9.078], [3.995, 5.575, 13.003], [3.995, 7.057, 15.104], [6.077, 8.555, 15.104], [6.009, 9.908, 13.074], [7.99, 0.0, 17.108], [7.99, 1.412, 19.104], [1.998, 2.825, 19.104], [1.998, 4.238, 17.108], [7.99, 0.0, 21.1], [7.99, 1.412, 23.096], [1.998, 2.825, 23.096], [1.998, 4.238, 21.1], [7.99, 0.0, 25.092], [7.99, 1.412, 27.088], [1.998, 2.825, 27.088], [1.998, 4.238, 25.092], [7.99, 0.0, 29.084], [7.99, 1.412, 31.08], [1.998, 2.825, 31.08], [1.998, 4.238, 29.084], [7.99, 5.65, 17.108], [7.99, 7.062, 19.104], [1.998, 8.475, 19.104], [1.998, 9.888, 17.108], [7.99, 5.65, 21.1], [7.99, 7.062, 23.096], [1.998, 8.475, 23.096], [1.998, 9.888, 21.1], [7.99, 5.65, 25.092], [7.99, 7.062, 27.088], [1.998, 8.475, 27.088], [1.998, 9.888, 25.092], [7.99, 5.65, 29.084], [7.99, 7.062, 31.08], [1.998, 8.475, 31.08], [1.998, 9.888, 29.084], [3.995, 0.0, 17.108], [3.995, 1.412, 19.104], [5.993, 2.825, 19.104], [5.993, 4.238, 17.108], [3.995, 0.0, 21.1], [3.995, 1.412, 23.096], [5.993, 2.825, 23.096], [5.993, 4.238, 21.1], [3.995, 0.0, 25.092], [3.995, 1.412, 27.088], [5.993, 2.825, 27.088], [5.993, 4.238, 25.092], [3.995, 0.0, 29.084], [3.995, 1.412, 31.08], [5.993, 2.825, 31.08], [5.993, 4.238, 29.084], [3.995, 5.65, 17.108], [3.995, 7.062, 19.104], [5.993, 8.475, 19.104], [5.993, 9.888, 17.108], [3.995, 5.65, 21.1], [3.995, 7.062, 23.096], [5.993, 8.475, 23.096], [5.993, 9.888, 21.1], [3.995, 5.65, 25.092], [3.995, 7.062, 27.088], [5.993, 8.475, 27.088], [5.993, 9.888, 25.092], [3.995, 5.65, 29.084], [3.995, 7.062, 31.08], [5.993, 8.475, 31.08], [5.993, 9.888, 29.084]]}, "superlattice_after_relaxing": {"cell_A": [[7.99, 0.0, 0.0], [0.0, 11.3, 0.0], [0.0, 0.0, 32.078]], "symbols": ["Ge", "Ge", "Ge", "Ge", "Ge", "Ge", "Ge", "Ge", "Ge", "Ge", "Ge", "Ge", "Ge", "Ge", "Ge", "Ge", "Ge", "Ge", "Ge", "Ge", "Ge", "Ge", "Ge", "Ge", "Ge", "Ge", "Ge", "Ge", "Ge", "Sn", "Ge", "Ge", "Ge", "Ge", "Ge", "Ge", "Ge", "Ge", "Ge", "Ge", "Ge", "Ge", "Ge", "Ge", "Ge", "Ge", "Ge", "Ge", "Ge", "Ge", "Ge", "Ge", "Ge", "Ge", "Ge", "Ge", "Ge", "Ge", "Ge", "Ge", "Ge", "Sn", "Ge", "Ge", "Zn", "Se", "Zn", "Se", "Zn", "Se", "Zn", "Se", "Zn", "Se", "Zn", "Se", "Zn", "Se", "Zn", "Se", "Zn", "Se", "Zn", "Se", "Zn", "Se", "Zn", "Se", "Zn", "Se", "Zn", "Se", "Zn", "Se", "Zn", "Se", "Zn", "Se", "Zn", "Se", "Zn", "Se", "Zn", "Se", "Zn", "Se", "Zn", "Se", "Zn", "Se", "Zn", "Se", "Zn", "Se", "Zn", "Se", "Zn", "Se", "Zn", "Se", "Zn", "Se", "Zn", "Se", "Zn", "Se", "Zn", "Se"], "positions_A": [[0.001, 0.002, 1.105], [0.001, 1.575, 2.975], [1.987, 2.981, 3.012], [2.002, 4.288, 0.954], [0.0, 0.197, 4.991], [0.0, 1.575, 7.025], [2.0, 2.986, 7.054], [1.978, 4.358, 5.022], [0.001, 5.677, 1.12], [0.001, 7.233, 3.021], [1.995, 8.649, 3.044], [2.005, 9.917, 0.958], [0.0, 5.806, 5.02], [0.0, 7.226, 7.03], [1.914, 8.712, 7.053], [1.977, 10.072, 5.035], [3.996, 0.022, 1.126], [3.996, 1.584, 3.02], [6.005, 2.981, 3.012], [5.99, 4.288, 0.953], [3.995, 0.159, 5.024], [3.995, 1.568, 7.033], [5.991, 2.986, 7.054], [6.013, 4.358, 5.022], [3.996, 5.692, 1.089], [3.996, 7.239, 2.979], [5.997, 8.649, 3.044], [5.987, 9.917, 0.958], [3.995, 5.715, 4.887], [3.995, 7.208, 6.994], [6.077, 8.712, 7.053], [6.014, 10.072, 5.035], [-0.0, 0.184, 9.047], [-0.0, 1.564, 11.043], [1.981, 2.963, 11.075], [1.983, 4.373, 9.078], [-0.001, 0.195, 13.043], [-0.001, 1.457, 15.135], [1.996, 2.853, 14.977], [1.983, 4.398, 13.062], [-0.0, 5.813, 9.039], [-0.0, 7.215, 11.046], [1.995, 8.63, 11.073], [1.982, 10.066, 9.078], [-0.001, 5.838, 13.065], [-0.001, 7.13, 15.147], [1.929, 8.579, 14.989], [1.984, 10.082, 13.063], [3.995, 0.161, 9.04], [3.995, 1.568, 11.045], [6.009, 2.963, 11.075], [6.007, 4.373, 9.078], [3.994, 0.178, 13.056], [3.994, 1.457, 15.138], [5.992, 2.853, 14.977], [6.006, 4.398, 13.062], [3.995, 5.741, 9.114], [3.995, 7.213, 11.048], [5.995, 8.63, 11.073], [6.008, 10.066, 9.078], [3.994, 5.767, 12.993], [3.994, 7.067, 15.22], [6.059, 8.579, 14.989], [6.005, 10.082, 13.063], [7.989, 0.015, 17.048], [7.989, 1.244, 19.171], [1.985, 2.641, 19.136], [1.962, 4.098, 17.143], [7.989, -0.169, 21.15], [7.99, 1.265, 23.124], [1.995, 2.676, 23.099], [1.996, 4.093, 21.105], [7.991, -0.146, 25.116], [7.992, 1.265, 27.107], [1.997, 2.674, 27.07], [1.997, 4.092, 25.088], [7.992, -0.168, 29.087], [7.992, 1.312, 31.069], [1.999, 2.799, 31.158], [1.997, 4.078, 29.057], [7.989, 5.636, 17.026], [7.989, 6.907, 19.132], [1.991, 8.31, 19.104], [1.98, 9.826, 17.139], [7.989, 5.504, 21.126], [7.99, 6.916, 23.118], [1.996, 8.327, 23.101], [1.999, 9.732, 21.101], [7.991, 5.505, 25.113], [7.992, 6.918, 27.107], [1.999, 8.328, 27.072], [1.998, 9.746, 25.088], [7.992, 5.481, 29.088], [7.992, 6.966, 31.069], [2.007, 8.443, 31.152], [1.999, 9.735, 29.06], [3.994, -0.009, 17.033], [3.994, 1.257, 19.144], [6.003, 2.641, 19.136], [6.025, 4.098, 17.143], [3.994, -0.154, 21.13], [3.995, 1.267, 23.117], [5.994, 2.676, 23.099], [5.992, 4.093, 21.105], [3.996, -0.144, 25.112], [3.997, 1.267, 27.107], [5.996, 2.673, 27.07], [5.995, 4.092, 25.088], [3.997, -0.167, 29.09], [3.996, 1.314, 31.075], [5.994, 2.799, 31.158], [5.997, 4.078, 29.057], [3.994, 5.501, 17.197], [3.993, 6.912, 19.194], [5.996, 8.31, 19.104], [6.007, 9.826, 17.14], [3.994, 5.501, 21.17], [3.995, 6.921, 23.144], [5.994, 8.327, 23.101], [5.989, 9.732, 21.101], [3.996, 5.499, 25.122], [3.996, 6.919, 27.106], [5.994, 8.328, 27.072], [5.994, 9.746, 25.088], [3.997, 5.471, 29.073], [3.997, 6.96, 31.037], [5.987, 8.443, 31.152], [5.994, 9.735, 29.06]]}, "run_times": ["r²SCAN+rVV10 relaxation of a strained layer in VASP, 2 runs (4 to 32 atoms): 89 to 2,296 s each on 16 vCPUs (AMD EPYC).", "r²SCAN and HSE06 levels of a strained layer in VASP, 2 runs (4 to 32 atoms): 162 to 4,243 s each on 16 vCPUs (AMD EPYC).", "r²SCAN levels of a strained layer, without and with spin–orbit coupling, in VASP, 2 runs (4 to 32 atoms): 37 to 1,280 s each on 16 vCPUs (AMD EPYC, Intel Xeon).", "r²SCAN relaxation of the superlattice in VASP (128 atoms): 3,573 s on 60 vCPUs (AMD EPYC)."]}